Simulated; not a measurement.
{"formula": "Ba2CeZrS6", "space_group": "P2_1/c", "property": "refractive index and optical absorption", "method": {"name": "r²SCAN+rVV10 by independent particles, moved to HSE06's gap, without excitons, local fields, phonons or spin–orbit coupling", "program": "dft", "known_error": "In our tests on 54 crystals with direct gaps over 1.2 eV, it missed the refractive index measured below the gap by 3% on average, while Abbe numbers were about a quarter too high, and absorption near the edge was often only half the measured."}, "notes": ["r²SCAN+rVV10 misplaces the f levels of Ce, so the transitions from or to them are unreliable.", "The onsets share the error of HSE06's gap. In our three tests on gaps that end in an empty f level, HSE06 without spin–orbit coupling lay 0 to 1.1 eV above the measured optical gap.", "Coordinates of k are in the reciprocal axes of the conventional cell.", "The remaining notes are on the crystal's structure and ground state.", "r²SCAN leaves the 4f electron of trivalent Ce at the Fermi level, which can make an insulator a metal. A partly filled 4f shell has several states in r²SCAN, and a calculation can end in one that is up to 0.1 eV per atom above the lowest.", "The gap in r²SCAN+rVV10 is typically 20 to 30% too narrow, by our tests."], "caution": "Some of these results are doubtful; see the notes after them.", "structure": {"cell": {"a": 7.111, "b": 7.325, "c": 12.414, "beta": 124.71}, "sites": [["Ba", "4e", 0.265, 0.0582, 0.7504], ["Ce", "2a", 0, 0, 0], ["Zr", "2d", 0.5, 0, 0.5], ["S", "4e", 0.18, 0.0128, 0.2569], ["S", "4e", 0.2506, 0.6981, 0.0402], ["S", "4e", 0.344, 0.2112, 0.0404]], "relaxed_in": "r²SCAN+rVV10", "starting_structure": "a calculated one from the Alexandria database"}, "values": {"refractive_index_at_long_wavelengths": 2.59, "electronic_permittivity": 6.72, "refractive_index_at_589_nm": 2.97, "refractive_index_at_589_nm_by_polarisation": {"at 7° from a": 2.96, "along b": 2.98, "nearly perpendicular to the ab plane": 2.98}, "birefringence_at_long_wavelengths": 0.011, "birefringence_at_589_nm": 0.019, "abbe_number": null, "onset_of_direct_absorption_at_1_per_μm_eV": 2.43, "onset_above_band_gap_eV": 0.32, "onset_of_direct_absorption_at_10_per_μm_eV": 2.49, "direct_absorption_at_589_nm_per_μm": 0, "efficiency_of_an_ideal_solar_cell_0.5_μm_thick_by_direct_absorption_percent": 12.5}, "ground_state": {"method": "r²SCAN+rVV10", "program": "dft", "energy_above_hull_meV_per_atom": 10, "magnetic_order": "none"}, "notes_on_the_results": {"notes": ["Every transition is moved up by 1.00 eV, which makes the least direct gap 2.29 eV, as in HSE06. The band gap in HSE06 is 2.10 eV, and without phonons nothing is absorbed between the two.", "The transition across r²SCAN+rVV10's least direct gap, at the zone-boundary point k = (0.5, 0.5, −0.5), is forbidden or nearly so: its Kane energy 2|p|²/m is under 0.01 eV. The first transition at that point whose mean Kane energy is 1 eV or more lies 1.30 eV higher.", "The polarisations' onsets lie close together: their spread, from where one reaches 1 per μm to where all do, is 0.01 eV.", "Up to 9 eV, the mean ε₂, smoothed by 0.1 eV, has 5 peaks, of which the lowest in energy and the most prominent are 6.0 at 2.8 eV, 7.1 at 4.6 eV, 6.1 at 5.7 eV and 6.6 at 7.0 eV.", "The mean index rises by 0.6594 from 656 to 486 nm, for an Abbe number of 3.0, which doesn't count, since the crystal absorbs at or near those wavelengths.", "Sunlight (AM1.5G) offers 12.4 mA/cm² above the band gap of 2.10 eV, of which a film 500 nm thick on a mirror, with no reflection at its front, absorbs 7.6 by direct transitions. With only the radiative loss of a perfect absorber with that gap, a film's efficiency would be 12.5%.", "Spin–orbit coupling, which is left out, narrows the band gap by 0.10 eV, and may move the onsets by as much.", "The remaining notes are on the crystal's structure and ground state.", "Its Ce comes out tetravalent, with no moment, which is doubtful in a compound without N, O, F or Cl: in our tests Ce was trivalent in all 30 such compounds that had a gap and a measured structure, though most of their formulas ask for that. So the real crystal, if it exists, may have moments on Ce, and then a narrower gap or none, whatever the method's usual error."]}, "run_times": {"this_property": ["HSE06 single point with band energies (20 atoms, 36 k-points, bands at 7 k-points): 5.2 min on 32 vCPUs (Intel Xeon).", "r²SCAN+rVV10 single point with independent-particle optics (20 atoms, 36 k-points, 18-point k-mesh for the optics, 230 bands, k·p interpolation between the k-points): 16 s on 16 vCPUs (AMD EPYC).", "r²SCAN+rVV10 single point with independent-particle optics (20 atoms, 36 k-points, 1 k-point for the optics, 85 empty bands): 34 s on 16 vCPUs (Intel Xeon).", "Together these used 3.0 vCPU-hours."]}}